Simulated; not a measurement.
{"reaction": "Ge(NEt2)2 → Ge(NHEt)(NEt2) + C2H4", "what": "Loss of an alkene from NEt2 in bis(diethylamido)germanium, in the gas", "ligands": {"NEt2": "diethylamido", "NHEt": "ethylamido"}, "about": "Each species is calculated as one uncharged molecule in vacuum, in its lowest form found, whatever its form in a real solid, liquid or vapour. Molecules are chosen to fill series, and some have never been made.", "series": ["Loss of an alkene from NEt2 in M(NEt2)2, in the gas", "Loss of an alkene from X in GeX2, in the gas"], "method": {"program": "The DFT code, in Gaussian basis sets, with all electrons and scalar relativity (X2C).", "structures": "Shapes, conformers and spins were searched with the learned potential OrbMol-v2. The lowest few of each spin were then relaxed in PBE0-D3(BJ), which also gave the harmonic vibrations. That used x2c-TZVPPall on C and H, and the energies' basis on other atoms.", "energies": "Single points on those structures, each with a search for lower electronic states, in x2c-TZVPPall (quadruple zeta from K on) with added diffuse functions, and with no counterpoise correction. Open shells are unrestricted, and so is a singlet where that lowers it. Each species has the spin that is lowest in ωB97M-V, which is the main method. ωB97M(2) is a double hybrid.", "CCSD(T)": "On restricted Hartree–Fock orbitals, in x2c-TZVPPall, plus MP2's change on going to x2c-QZVPPall with added diffuse functions. Hf to Hg instead have cc-pwCVTZ-PP and cc-pwCVQZ-PP, with core potentials. The valence is correlated, with any shells just under it, and the rest is frozen. It isn't extrapolated to a complete basis.", "thermal_terms": "An ideal gas at 1 bar, of rigid rotors with PBE0-D3(BJ)'s unscaled harmonic vibrations. The entropy of modes under about 100 cm⁻¹ is damped by Grimme's formula. Only one conformer counts, so entropies and free energies of floppy molecules are rough. All the methods share these terms, and the spin–orbit shift.", "charges_and_bond_orders": "Intrinsic charges and spin populations come from the DFT code's own form of intrinsic atomic orbitals, and bond orders are Wiberg–Mayer indices in similar orbitals.", "spin_orbit_coupling": "Only degenerate radicals' first-order lowering is counted, from their PBE0 orbitals, or for a free atom from the DFT code's built-in PBE atom."}, "check_against_measurements": "This kind of step is unchecked, as the check had no such case. On 16 measured enthalpies of reductive elimination (of H2, CH4, SiH4 or a halogen, mostly from groups 13 and 14), ωB97M-V is off by a mean of 11 kJ/mol (3.7%), and passes the marks that were set beforehand.", "check_of_the_search": "Of 139 random reactions that were searched again, with 2.5 times the effort and other random starts, 0 of 263 species and 2 of 32 saddles came out over 4 kJ/mol lower. The largest fall in a barrier was 41 kJ/mol (13%). The reaction enthalpies moved by a mean of 0.1 kJ/mol (0.04%). That leaves out 1 whose repeat hadn't ended.", "products_less_reactants": {"enthalpy_at_298_K_kJ_per_mol": {"ωB97M-V": 56.0, "PBE0-D3(BJ)": 69.5, "r²SCAN-D4": 61.0, "ωB97M(2)": 59.3, "CCSD(T)": 55.4}, "agreement": "The 5 values agree on its sign. They span 14 kJ/mol, or 25% of ωB97M-V's.", "its_parts_kJ_per_mol": {"ωB97M-V electronic energy": 67.7, "spin–orbit shift": 0.0, "PBE0-D3(BJ) zero-point energy": -15.5, "heating to 298 K": 3.8}, "PBE0-D3(BJ)_entropy_at_298_K_J_per_mol_K": 173, "ωB97M-V_Gibbs_energy_at_1_bar_kJ_per_mol": {"298 K": 4, "500 K": -32, "700 K": -67}, "D3(BJ)_dispersion's_part_of_PBE0's_value_kJ_per_mol": 15.7}, "barrier": {"path": "One step, in the reactant's spin, in which a hydrogen moves from the alkyl group's second carbon to the ligand's donor atom, whose bond to that group breaks. No other mechanism was searched, and one may be faster.", "search": "It's the lowest found in 48 tries with the learned potential OrbMol-v2, refined in PBE0-D3(BJ). Only the potential's own saddle, which lies close by, was followed downhill to both sides.", "check_against_measurements": "This kind of step is unchecked, as the check had no such case. A check on 9 measured activation energies (of β-hydride elimination from alkyls of B, Al and Ga, and of the decay of SiH4, Si2H6 and GeH4) missed its marks, as only 5 gave a saddle in PBE0. With ωB97M-V added for such saddles, 9 of the same cases give one, and ωB97M-V is off by a mean of 10 kJ/mol (6.3%), and most on Si2H6, whose saddle lies under its products. Its changes between like molecules are 83% off, and too few are clear for a verdict.", "from_the_separate_reactants_to_the_saddle_without_tunnelling": {"enthalpy_at_298_K_kJ_per_mol": {"ωB97M-V": 266.0, "PBE0-D3(BJ)": 259.6, "r²SCAN-D4": 254.6, "ωB97M(2)": 267.6, "CCSD(T)": 264.4}, "agreement": "The 5 values agree on its sign. They span 13 kJ/mol, or 5% of ωB97M-V's.", "its_parts_kJ_per_mol": {"ωB97M-V electronic energy": 282.9, "spin–orbit shift": 0.0, "PBE0-D3(BJ) zero-point energy": -16.8, "heating to 298 K": -0.1}, "PBE0-D3(BJ)_entropy_at_298_K_J_per_mol_K": -1, "ωB97M-V_Gibbs_energy_at_1_bar_kJ_per_mol": {"298 K": 266, "500 K": 266, "700 K": 266}, "D3(BJ)_dispersion's_part_of_PBE0's_value_kJ_per_mol": -4.0}, "saddle_in_PBE0-D3(BJ)": {"imaginary_wavenumber_cm⁻¹": 1014, "breaking": [{"bond": "C–H", "length_Å": 1.706, "order": 0.29}, {"bond": "N–C", "length_Å": 1.527, "order": 0.89}], "forming": [{"bond": "N–H", "length_Å": 1.151, "order": 0.57}], "moving_hydrogen's_intrinsic_charge_e": 0.26, "centre's_intrinsic_charge_e": 0.54, "atoms_Å": "Ge 0.000 0.000 0.000; C -3.371 -0.382 -2.156; C -2.274 0.571 -1.759; N -1.947 0.053 -0.360; C -2.700 0.773 0.678; C -2.634 0.043 2.001; H -2.622 -0.819 -0.687; H -4.365 0.066 -2.160; H -3.197 -0.888 -3.107; H -1.370 0.479 -2.372; H -2.518 1.636 -1.685; H -2.316 1.792 0.772; H -3.737 0.840 0.332; H -3.045 -0.963 1.907; H -1.605 -0.042 2.365; H -3.205 0.575 2.764; C 2.358 -1.789 -2.312; C 1.739 -1.958 -0.935; N 0.343 -1.548 -0.871; C -0.593 -2.500 -1.453; C -1.054 -3.543 -0.449; H 3.394 -2.134 -2.309; H 2.344 -0.739 -2.609; H 1.819 -2.360 -3.070; H 1.824 -3.002 -0.611; H 2.310 -1.366 -0.211; H -0.111 -2.992 -2.303; H -1.467 -1.977 -1.848; H -1.616 -3.068 0.357; H -0.211 -4.080 -0.009; H -1.708 -4.270 -0.932"}}, "rates": {"method": "Transition-state theory for this one path, with no tunnelling or recrossing. It's capped where the step or its reverse would outrun the collisions of hard spheres 5 Å across. It's the forward rate alone, in the high-pressure limit, so a small molecule at a reactor's pressure can be far slower, and a surface far faster. The rates aren't checked against measurements, and an error of 10 kJ/mol changes one 8-fold at 300 °C. The methods share their entropies, whose error can be tenfold too, and isn't in the spread.", "200 °C": {"log10_of_the_rate_per_s": {"ωB97M-V": -16.4, "PBE0-D3(BJ)": -15.7, "r²SCAN-D4": -15.1, "ωB97M(2)": -16.6, "CCSD(T)": -16.2}, "spread_across_methods_in_powers_of_ten": 1.4, "in_ωB97M-V": {"set_by": "the saddle", "ΔH_kJ_per_mol": 266, "log10_of_the_prefactor_of_exp(−ΔH/RT)_per_s": 13.0}}, "300 °C": {"log10_of_the_rate_per_s": {"ωB97M-V": -11.2, "PBE0-D3(BJ)": -10.6, "r²SCAN-D4": -10.1, "ωB97M(2)": -11.3, "CCSD(T)": -11.0}, "spread_across_methods_in_powers_of_ten": 1.2, "in_ωB97M-V": {"set_by": "the saddle", "ΔH_kJ_per_mol": 266, "log10_of_the_prefactor_of_exp(−ΔH/RT)_per_s": 13.1}}, "400 °C": {"log10_of_the_rate_per_s": {"ωB97M-V": -7.5, "PBE0-D3(BJ)": -7.0, "r²SCAN-D4": -6.6, "ωB97M(2)": -7.6, "CCSD(T)": -7.4}, "spread_across_methods_in_powers_of_ten": 1.0, "in_ωB97M-V": {"set_by": "the saddle", "ΔH_kJ_per_mol": 266, "log10_of_the_prefactor_of_exp(−ΔH/RT)_per_s": 13.2}}}, "species": [{"species": "Ge(NEt2)2", "name": "bis(diethylamido)germanium", "formula": "C8H20GeN2", "spin": "singlet", "spins_tried": ["singlet", "triplet"], "starts_relaxed": {"by the learned potential": 54, "by DFT, until clearly higher": 4}, "in_PBE0-D3(BJ)": {"bonds_to_the_centre": [{"ligand": "NEt2", "count": 2, "distances_Å": {"Ge–N": 1.846}, "bond_order": 1.06, "relaxed_force_constant_N_per_m": 318, "ligand's_intrinsic_charge_e": -0.26}], "angles_degrees": {"N–Ge–N": [104]}, "centre's_charge_e": {"intrinsic": 0.51, "Bader": 1.05}, "dipole_moment_D": 1.23, "highest_filled_level_eV": -5.76, "orbital_gap_eV": 4.8, "zero_point_energy_kJ_per_mol": 731.3, "entropy_at_298_K_J_per_mol_K": 515, "strongest_harmonic_infrared_bands_[cm⁻¹,km/mol]": [[1042, 139], [1238, 107], [1404, 113], [3010, 87], [3123, 172]], "atoms_Å": "Ge 0.000 0.000 0.000; C -3.146 0.744 -2.517; C -1.830 1.274 -1.968; N -1.523 0.837 -0.623; C -2.429 1.305 0.411; C -2.567 2.816 0.509; H -3.170 -0.348 -2.502; H -3.997 1.101 -1.934; H -3.291 1.077 -3.547; H -1.008 0.977 -2.619; H -1.852 2.370 -2.005; H -3.423 0.857 0.284; H -2.058 0.922 1.369; H -1.588 3.285 0.633; H -3.039 3.246 -0.375; H -3.185 3.080 1.369; C 2.889 -0.566 -2.497; C 2.050 -1.245 -1.426; N 0.643 -0.899 -1.478; C -0.088 -1.383 -2.630; C 0.036 -2.882 -2.862; H 3.942 -0.836 -2.390; H 2.801 0.520 -2.422; H 2.574 -0.861 -3.500; H 2.187 -2.331 -1.491; H 2.428 -0.952 -0.440; H 0.214 -0.856 -3.547; H -1.141 -1.151 -2.473; H -0.236 -3.436 -1.962; H 1.046 -3.177 -3.150; H -0.634 -3.185 -3.669"}}, {"species": "Ge(NHEt)(NEt2)", "name": "(diethylamido)(ethylamido)germanium", "formula": "C6H16GeN2", "spin": "singlet", "spins_tried": ["singlet", "triplet"], "starts_relaxed": {"by the learned potential": 50, "by DFT, until clearly higher": 6}, "in_PBE0-D3(BJ)": {"bonds_to_the_centre": [{"ligand": "NHEt", "count": 1, "distances_Å": {"Ge–N": 1.829}, "bond_order": 1.09, "relaxed_force_constant_N_per_m": 341, "ligand's_intrinsic_charge_e": -0.27}, {"ligand": "NEt2", "count": 1, "distances_Å": {"Ge–N": 1.837}, "bond_order": 1.07, "relaxed_force_constant_N_per_m": 335, "ligand's_intrinsic_charge_e": -0.25}], "angles_degrees": {"N–Ge–N": [100]}, "centre's_charge_e": {"intrinsic": 0.52, "Bader": 1.06}, "dipole_moment_D": 1.37, "highest_filled_level_eV": -6.06, "orbital_gap_eV": 5.28, "zero_point_energy_kJ_per_mol": 581.7, "entropy_at_298_K_J_per_mol_K": 470, "strongest_harmonic_infrared_bands_[cm⁻¹,km/mol]": [[1048, 81], [1163, 114], [3000, 127], [3117, 101], [3127, 90]], "atoms_Å": "Ge 0.000 0.000 0.000; C -0.765 -0.919 -3.730; C 0.213 -0.134 -2.872; N 0.478 -0.755 -1.595; H -0.930 -0.426 -4.691; H -0.384 -1.924 -3.932; H -1.725 -1.021 -3.221; H -0.189 0.867 -2.684; H 1.146 0.017 -3.430; H 0.892 -1.671 -1.673; C 1.622 -0.733 3.365; C 0.383 -1.102 2.564; N 0.631 -1.288 1.148; C 1.288 -2.526 0.796; C 0.316 -3.665 0.523; H 1.378 -0.625 4.425; H 2.036 0.211 3.008; H 2.400 -1.494 3.281; H -0.074 -2.007 2.987; H -0.363 -0.309 2.679; H 1.972 -2.817 1.601; H 1.928 -2.365 -0.078; H -0.344 -3.416 -0.310; H -0.309 -3.859 1.396; H 0.849 -4.588 0.278"}}, {"species": "C2H4", "name": "ethylene", "formula": "C2H4", "smiles": "C=C", "spin": "singlet"}], "run_times": ["search over shapes, conformers and spins, with the learned potential OrbMol-v2, 3 runs (6 to 31 atoms): 14 to 280 s each on 4 vCPUs (AMD EPYC).", "PBE0-D3(BJ) relaxations and vibrations, in the DFT code (31 atoms): 510 s on 16 vCPUs (AMD EPYC).", "single points in four functionals, with PBE0's charges and bond orders, in the DFT code, 2 runs (31 atoms): 190 to 303 s each on 16 vCPUs (AMD EPYC).", "PBE0-D3(BJ) relaxations and vibrations, in the DFT code (25 atoms): 524 s on 8 vCPUs (AMD EPYC).", "single points in four functionals, with PBE0's charges and bond orders, in the DFT code (25 atoms): 208 s on 8 vCPUs (AMD EPYC).", "PBE0-D3(BJ) relaxations and vibrations, in the DFT code (6 atoms): 10 s on 4 vCPUs (AMD EPYC).", "single points in four functionals, with PBE0's charges and bond orders, in the DFT code (6 atoms): 17 s on 4 vCPUs (AMD EPYC).", "CCSD(T) in a triple-zeta basis, and MP2 in a quadruple-zeta one, in the DFT code, 3 runs (25 to 31 atoms): 22 to 55 s each on one H200.", "CCSD(T) in a triple-zeta basis, and MP2 in a quadruple-zeta one, in the DFT code (6 atoms): 5 s on 4 vCPUs (AMD EPYC).", "search for the saddle point, with the learned potential OrbMol-v2 (31 atoms): 1,441 s on 4 vCPUs (AMD EPYC).", "PBE0-D3(BJ) saddle search and vibrations, in the DFT code (31 atoms): 256 s on 16 vCPUs (AMD EPYC)."]}